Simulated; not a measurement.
{"formula": "ScNbSi", "space_group": "I4/mmm", "property": "magnetic moments under pressure", "method": {"name": "r²SCAN, from cells of slightly less and more volume with the shape and atoms relaxed, at 0 K", "program": "dft", "known_error": "In our tests of r²SCAN on three strongly magnetic metals, the net moment's fall with pressure was within 12% of the measured one in two of them, but three times too small in YFe₂, and in 29 crystals whose d ln m/d ln V was 1 or more, another meta-GGA found no magnetic order in half, and typically differed by a factor of two in the rest."}, "caution": "Some of these results are doubtful; see the notes after them.", "structure": {"cell": {"a": 3.866, "c": 14.826}, "sites": [["Sc", "4e", 0, 0, 0.1763], ["Nb", "4c", 0, 0.5, 0], ["Si", "4e", 0, 0, 0.368]], "relaxed_in": "r²SCAN", "starting_structure": "a calculated one from the Alexandria database"}, "values": {"log_moment_slope_with_log_volume": 0.16, "hydrostatic_bulk_modulus_GPa": 120}, "ground_state": {"method": "r²SCAN", "program": "dft", "energy_above_hull_meV_per_atom": 27, "magnetic_order": "antiferromagnetic"}, "notes_on_the_results": {"notes": ["With 2% less and more volume (steps of 0.02 in ln V), and the shape and atoms relaxed, in the same magnetic order, the pressure changes by +2.50 and −2.30 GPa, which is a bulk modulus of 120 GPa. Each 1% of volume changes a by 0.34% and c by 0.31%.", "The integral of the spin density's size, which is 0.15 μB per atom, changes by −0.46% when squeezed and by +0.19% when stretched, so d ln m/d ln V is 0.16.", "In this method a strain lowers the structure's energy, so it is mechanically unstable, and these results are for it with its symmetry kept.", "The remaining notes are on the crystal's structure and ground state.", "Another structure of this formula, one from Alexandria in space group P4/nmm, lies 27 meV per atom below the crystal.", "DFT often gives a metal weak moments that the real one lacks, so this one's may not be real."]}, "run_times": {"this_property": ["r²SCAN relaxation in a fixed cell, 5 runs (12 atoms, 392 k-points, spin-polarised): from 26 s (1 step) to 61 s (4 steps) on 16 vCPUs (Intel Xeon), summing to 3.8 min."]}}